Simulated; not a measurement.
{"formula": "NiCu2Zn", "space_group": "C2/m", "property": "plasma frequency and Fermi velocity", "method": {"name": "r²SCAN", "program": "The DFT code and BoltzTraP2 26.3.1", "known_error": "In our tests on 28 metals, its plasma frequencies missed the measured ones by 13% in the median and were mostly too high, most of all in the magnets Fe and FeSn, at 1.7 and 2.6 times the measured."}, "notes": ["BoltzTraP2 interpolated the bands from 1171 irreducible k-points. The sums over the Fermi surface are at 300 K, without spin–orbit coupling. The plasma frequency is Drude's, unscreened. All electrons are taken to have one mean free path λ, which isn't calculated. Correlations that make electrons heavier are left out."], "caution": "The crystal's structure or ground state is in some doubt; see the notes after the results.", "values": {"plasma_frequency_eV": 6.79, "rms_fermi_velocity_1e5_m_per_s": 7.73, "resistivity_times_mean_free_path_1e-16_ohm_m2": 8.46, "lowest_plasma_frequency_eV": 5.95, "highest_plasma_frequency_eV": 7.46, "resistivity_times_mean_free_path_along_best_axis_1e-16_ohm_m2": 7.51, "resistivity_times_mean_free_path_along_worst_axis_1e-16_ohm_m2": 10.5}, "structure": {"cell": {"a": 8.466, "b": 2.586, "c": 4.307, "beta": 101.49}, "sites": [["Ni", "2a", 0, 0, 0], ["Cu", "4i", 0.2526, 0, 0.7554], ["Zn", "2d", 0, 0.5, 0.5]], "relaxed_in": "r²SCAN", "starting_structure": "a calculated one from the Alexandria database"}, "ground_state": {"method": "r²SCAN", "program": "dft", "energy_above_hull_meV_per_atom": 45, "magnetic_order": "none"}, "notes_on_the_results": {"notes": ["The plasma frequency is 7.46 eV at 2° from c, 6.86 at 2° from the normal to the bc plane and 5.95 along b, with a root mean square of 6.79. On their own k-mesh, these sums have 0.34 states per eV and atom at the Fermi level.", "The resistivity times λ is 7.51 × 10⁻¹⁶ Ω m² at 3° from c, 7.94 at 3° from the normal to the bc plane and 10.5 along b, with a harmonic mean of 8.46.", "The remaining notes are on the crystal's structure and ground state.", "Another structure of this formula, a measured one (COD 2310325) in space group P4/mmm, lies 39 meV per atom below the crystal."]}, "run_times": {"this_property": ["r²SCAN single point with band energies, 2 runs (4 atoms, 972 k-points): 14 s (bands at 457 k-points) and 16 s (bands at 320 k-points) on 4 vCPUs (Intel Xeon).", "r²SCAN single point with band energies (4 atoms, 972 k-points, bands at 1,171 k-points): 9 s on 16 vCPUs (Intel Xeon).", "BoltzTraP2, band interpolation and Boltzmann transport, 2 runs (4 atoms, 4 bands): 6 s (457 irreducible k-points) and 9 s (1,171 irreducible k-points) on 4 vCPUs (AMD EPYC).", "Together these used 5.4 vCPU-minutes."]}}